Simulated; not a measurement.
{"formula": "Sc4SbSe2S", "space_group": "P2/m", "property": "orbital make-up of the electronic states", "method": {"name": "r²SCAN, with Löwdin's projections of the states", "program": "our DFT code", "known_error": "In our tests on 61 crystals, our DFT code and VASP agreed within 0.05 eV on a centre and 1 point on a share nine times in ten, but another choice of orbitals often changes a share by 10 to 60% of itself, and typically moves a centre by 0.1 eV, or by 0.3 for an early metal's d and 0.7 for a metal's p."}, "notes": ["Our DFT code projects the states on free atoms' orbitals, made orthogonal by Löwdin's method, and our own script averages over energy, so counts and shares are approximate.", "A shell's centre is the mean energy of the middle 80% of its filled states, over all its element's atoms, and its marks are the means around their 10% and 90% points. Its count includes its share of the bonds, so a formally empty shell has one too.", "Energies are from the Fermi level, and states are counted down to −17 eV. A shell may have gaps between its marks, so its centre is a mean and needn't be a level. Weight in a distant band can pull a mark far out, and the centre too.", "Densities of states are of both spins, and are converged to about 5%, except beside narrow peaks and in dips. Those at the Fermi level are averaged over about 0.1 eV, so beside a steep edge they take in its tail.", "The rest of the states lies in shells that aren't named, such as most elements' outer s, or in no orbital, as between the atoms. Most metals' empty p shells aren't projected on, so their neighbours' counts and shares take in part of that weight.", "The d shell of Sc is wide enough to take in part of the neighbours' states, so its weight in the filled states and at the Fermi level can be too high.", "These states are calculated without spin–orbit coupling, which would split Sb 5p and Se 4p."], "values": {"filled_shells": {"Sc 3d": {"electrons_per_atom": 1.9, "centre_eV": -3.11, "lower_mark_eV": null, "upper_mark_eV": -0.3}, "Sb 5s": {"electrons_per_atom": 1.5, "centre_eV": -10.25, "lower_mark_eV": -10.6, "upper_mark_eV": -8.7}, "Sb 5p": {"electrons_per_atom": 4.0, "centre_eV": -3.16, "lower_mark_eV": -5.5, "upper_mark_eV": -1.9}, "Se 4p": {"electrons_per_atom": 4.8, "centre_eV": -4.94, "lower_mark_eV": -6.4, "upper_mark_eV": -3.4}, "S 3p": {"electrons_per_atom": 4.8, "centre_eV": -5.57, "lower_mark_eV": -6.6, "upper_mark_eV": -4.3}}, "states_at_the_fermi_level_per_eV_per_atom": 0.5, "mean_states_per_eV_per_atom_in_ranges_from_the_fermi_level": {"−1.5 to 0 eV": 0.26, "−0.3 to 0 eV": 0.42, "0 to 0.3 eV": 0.55, "0 to 1.5 eV": 1.07}, "shares_at_the_fermi_level_percent": {"Sc 3d": 87, "Se 4p": 3, "Sb 5p": 2, "S 3p": 1, "the rest": 7}, "states_at_the_fermi_level_per_eV_per_atom_of_its_element": {"Sc 3d": 0.87, "Sb 5s": 0.005, "Sb 5p": 0.097, "Se 4p": 0.061, "S 3p": 0.034}}, "structure": {"cell": {"a": 6.759, "b": 3.879, "c": 6.789, "beta": 109.29}, "sites": [["Sc", "2m", 0.2365, 0, 0.7254], ["Sc", "2n", 0.2504, 0.5, 0.2725], ["Sb", "1a", 0, 0, 0], ["Se", "1e", 0.5, 0.5, 0], ["Se", "1g", 0.5, 0, 0.5], ["S", "1f", 0, 0.5, 0.5]], "relaxed_in": "r²SCAN", "starting_structure": "a calculated one from the Alexandria database"}, "ground_state": {"method": "r²SCAN", "program": "our DFT code", "energy_above_hull_meV_per_atom": 82, "magnetic_order": "none"}, "notes_on_the_results": {"notes": ["Part of Sc 3d lies far down, among the s bands, which pull its lower mark down to −8.4 eV, so that isn't given as a value.", "Within 1.5 eV of the Fermi level the density of states, per eV and atom and averaged over about 0.1 eV, is highest (2.29) at the upper end of that range. Within 1.5 eV of the Fermi level it is lowest (0.069) at −1.30 eV."]}, "run_times": {"this_property": ["Our DFT code, r²SCAN single point with density of states (8 atoms, 324 k-points, 1,870-point k-mesh for the density of states): 32 s on 16 vCPUs (AMD EPYC)."]}}